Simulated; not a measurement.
{"formula": "CsCF5", "space_group": "Amm2", "property": "spin–orbit splittings at the band edges", "method": {"name": "r²SCAN with spin–orbit coupling", "program": "dft", "known_error": "In our tests on 11 semiconductors with no atom heavier than tellurium, r²SCAN's split-off energies were typically 5% under the measured ones (in Carrier and Wei, arXiv:cond-mat/0403409), while its gaps are usually too narrow, and its spin splittings have had only one test against measurement (Sakano et al., arXiv:1205.3005)."}, "notes": ["The bands, and so the gap, were made self-consistent with spin–orbit coupling, with no atom moved.", "Coordinates of k are in the reciprocal axes of the conventional cell.", "The remaining notes are on the crystal's structure and ground state.", "The gap of a halide in r²SCAN is typically 25 to 35% too narrow, by our tests."], "structure": {"cell": {"a": 6.349, "b": 5.12, "c": 7.878}, "sites": [["Cs", "2a", 0, 0, 0], ["C", "2b", 0.5, 0, 0.4472], ["F", "2a", 0, 0, 0.6481], ["F", "4c", 0.3301, 0, 0.3497], ["F", "4e", 0.5, 0.2115, 0.5438]], "relaxed_in": "r²SCAN", "starting_structure": "a calculated one from the Alexandria database"}, "values": {"r²SCAN_gap_without_the_coupling_eV": 5.13, "r²SCAN_gap_with_the_coupling_eV": 5.08, "valence_top_at": "near k = (0.46, 0.25, 1)", "conduction_bottom_at": "Γ", "valence_spin_splitting_meV": 94, "conduction_spin_splitting_meV": 0, "conduction_spin_splitting_coefficient_α_eV_Å": "under 0.05"}, "ground_state": {"method": "r²SCAN", "program": "dft", "energy_above_hull_meV_per_atom": 51, "magnetic_order": "none"}, "notes_on_the_results": {"notes": ["Without the coupling, neither edge is a threefold level that lies clear of the other bands, so no split-off energy is given.", "Spins at the valence edge: the band's two branches lie 94 meV apart, with their spins along [1 0 0]. The edge is a valley away from the k-points at which time reversal makes them meet, so it has no linear coefficient. Of such points the band comes nearest to the edge at the zone-boundary point k = (0, 0, 1), 107 meV lower, near which its branches part by 2αk, with α of 0.31 eV Å along [0 1 0] and next to nothing across it.", "Spins at the conduction edge: the band's two branches lie within 1 meV of each other. Near Γ they have no splitting that is linear in k, or one with a coefficient under 0.05 eV Å."]}, "run_times": {"this_property": ["r²SCAN+SOC single point with band energies (7 atoms, 72 k-points, with a search for the band edges over many further k-points): 14 s on 16 vCPUs (Intel Xeon)."]}}